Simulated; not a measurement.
{"formula": "CuSbS3", "space_group": "R-3", "property": "refractive index and optical absorption", "method": {"name": "r²SCAN+rVV10 by independent particles, moved to HSE06's gap, without excitons, local fields, phonons or spin–orbit coupling", "program": "dft", "known_error": "In our tests on 54 crystals with direct gaps over 1.2 eV, it missed the refractive index measured below the gap by 3% on average, while Abbe numbers were about a quarter too high, and absorption near the edge was often only half the measured."}, "notes": ["The onsets share the error of HSE06's gap. In our tests on 80 compounds of Cu or Ag, HSE06 missed the measured gap by 0.35 eV on average, and was usually too narrow.", "The remaining notes are on the crystal's structure and ground state.", "r²SCAN+rVV10 puts Cu's and Ag's filled d levels too high, so such a compound's gap is typically 0.6 to 1.1 eV too narrow, and can close."], "caution": "Some of these results are doubtful; see the notes after them.", "values": {"refractive_index_at_long_wavelengths": 3.26, "electronic_permittivity": 10.6, "refractive_index_at_589_nm": 3.88, "refractive_index_at_589_nm_by_polarisation": {"across c": 4.08, "along c": 3.47}, "birefringence_at_long_wavelengths": 0.582, "birefringence_at_589_nm": 0.616, "abbe_number": null, "onset_of_direct_absorption_at_1_per_μm_eV": 0.99, "onset_above_band_gap_eV": 0.12, "onset_of_direct_absorption_at_10_per_μm_eV": 1.97, "direct_absorption_at_589_nm_per_μm": 15, "efficiency_of_an_ideal_solar_cell_0.5_μm_thick_by_direct_absorption_percent": 26.2}, "structure": {"cell": {"a": 6.282, "c": 18.16}, "sites": [["Cu", "6c", 0, 0, 0.0752], ["Sb", "6c", 0, 0, 0.3345], ["S", "18f", 0.0033, 0.3522, 0.9168]], "relaxed_in": "r²SCAN+rVV10", "starting_structure": "a calculated one from the Alexandria database"}, "ground_state": {"method": "r²SCAN+rVV10", "program": "dft", "energy_above_hull_meV_per_atom": 38, "magnetic_order": "none"}, "notes_on_the_results": {"notes": ["Every transition is moved up by 0.60 eV, which makes the least direct gap 0.93 eV, as in HSE06. The band gap in HSE06 is 0.87 eV, and without phonons nothing is absorbed between the two.", "The transition across r²SCAN+rVV10's least direct gap, at Γ, is forbidden or nearly so: its Kane energy 2|p|²/m is under 0.01 eV. The first transition at that point whose mean Kane energy is 1 eV or more lies 0.27 eV higher.", "Some polarisation reaches 1 per μm at 0.99 eV, and at 1.65 eV all of them do, a spread of 0.66 eV. By axis, it is first reached at 0.99 eV across c and 1.65 eV along c.", "Up to 8 eV, the mean ε₂, smoothed, has peaks of 12 at 2.8 eV and 13 at 5.2 eV.", "Light of 589 nm lies above the direct gap, so the index there is the real part of a complex one, which we haven't tested and which can change fast with the wavelength. The mean index doesn't rise from 656 nm to 486, where it is 3.73 and 3.48, so it has no Abbe number.", "Sunlight (AM1.5G) offers 52.1 mA/cm² above the band gap of 0.87 eV, of which a film 500 nm thick on a mirror, with no reflection at its front, absorbs 48.7 by direct transitions. With only the radiative loss of a perfect absorber with that gap, a film's efficiency would be 26.2%. That is as uncertain as the absorption near the edge.", "The shift exceeds the gap that it corrects, so the strength of the absorption near the edge is uncertain. Local fields would lower the index and the absorption most for light polarised perpendicular to its layers. In our tests on four layered semiconductors, that index less the one within the layers was 0.2 to 0.6 too high, so a large birefringence may be half the real one, and a small one many times too small or of the wrong sign. If p, d or f levels of Sb form a band edge, spin–orbit coupling mixes them, which can brighten a weak or forbidden transition, though not one that parity forbids, and can shrink the spread between polarisations."]}, "run_times": {"this_property": ["HSE06 single point with band energies, 2 runs (10 atoms, 81 k-points): 17 s (bands at 3 k-points) and 29 s (bands at 2 k-points) on 16 vCPUs.", "HSE06 single point (10 atoms, 81 k-points): 33 s on 16 vCPUs (Intel Xeon).", "r²SCAN+rVV10 single point with independent-particle optics, 2 runs (10 atoms, 196 k-points): 19 s (1 k-point for the optics, 13 empty bands) and 2.3 min (40 empty bands) on 4 vCPUs.", "Together these used 31 vCPU-minutes."]}}